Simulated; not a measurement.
{"formula": "CaAuInAl", "space_group": "Amm2", "property": "Bader charges", "method": {"name": "r²SCAN, with Bader's analysis of the density", "program": "our DFT code", "known_error": "In our tests on over 100 crystals, our DFT code's and VASP's mean charges of an element differed by 0.01 e in the median, and by about 0.3 e at most, in perchlorates, where our DFT code's match a calculation with all the electrons."}, "notes": ["Sites are numbered by element in the order of the structure's list, and are given only where an element's atoms differ by 0.05 e or more.", "A Bader charge is not an oxidation state: in a salt it's usually smaller, and in an alloy it also counts how the atoms share the space.", "Our own script averages the atoms' charges, and gives any maximum of the density on a bond between two like atoms of a non-metal or metalloid to those atoms.", "Electrons between the atoms, as in an electride, count as an atom's unless the density has a maximum there.", "The values leave out spin–orbit coupling."], "structure": {"cell": {"a": 7.308, "b": 4.467, "c": 10.647}, "sites": [["Ca", "2a", 0, 0, 0], ["Ca", "2b", 0.5, 0, 0.1466], ["Au", "2a", 0, 0, 0.274], ["Au", "2b", 0.5, 0, 0.8467], ["In", "4c", 0.2978, 0, 0.445], ["Al", "4c", 0.1905, 0, 0.7195]], "relaxed_in": "r²SCAN", "starting_structure": "a calculated one from the Open Quantum Materials Database"}, "values": {"mean_charges_e": {"Ca": 1.38, "Au": -2.25, "In": -0.19, "Al": 1.07}, "charges_of_unlike_sites_e": {"Au1": -2.51, "Au2": -1.99}, "mean_basin_volumes_Å3": {"Ca": 14.1, "Au": 32.7, "In": 25.9, "Al": 14.2}}, "ground_state": {"method": "r²SCAN", "program": "our DFT code", "energy_above_hull_meV_per_atom": 37, "magnetic_order": "none"}, "run_times": {"this_property": ["Our DFT code, r²SCAN single point with Bader charges (8 atoms, 540 k-points): 26 s on 4 vCPUs (AMD EPYC)."]}}